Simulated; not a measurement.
{"material": "amorphous Ge₄₁Se₅₉", "family": "infrared chalcogenide glasses", "design": {"base": "Se", "second": "Ge", "second_percent": 41, "third": null, "third_percent": 0, "fourth": null, "fourth_percent": 0}, "nominal_atomic_percent": {"Ge": 41.0, "Se": 59.0}, "method": "One cell of this glass, which learned potentials quenched from the melt and DFT then relaxed. One cell's values scatter about the glass's. The melts were cooled under a load, which was chosen to bring six trial glasses near their measured densities. So fast a quench leaves more disorder than a real glass has, and the composition may really crystallise or unmix. VASP then calculated the cells in r²SCAN+rVV10 at one k-point, without spin. A cell counts as relaxed if no force is over 0.15 eV/Å. A learned potential proposes how the ions follow a strain or a field, and directions in which it slides are pinned. That can leave one cell's modulus a fifth too high. The moduli are Voigt's averages, an upper bound. Neighbours are counted within 0.4 Å of the sum of their covalent radii but not across four-membered rings, and their means are over the atoms. The mean bond length averages each kind of bond's median. The formation energy is from the elements' crystals and molecules, whose runs had their own cutoff and k-meshes, with no correction. The electrons' responses are plain r²SCAN's. The spectrum is of independent electrons on a finer mesh, with the empty bands raised by HSE06's shift. Tauc's line is fitted where α is 100,000 to 400,000 per cm. The index is at 1550 nm, from that spectrum alone. The index leaves out the defects' absorption, below the Tauc gap or under 0.25 eV in r²SCAN. A nearly gapless cell's index can be a fifth from the others'.", "check_against_measurements": {"summary": "Against measurements on chalcogenide films and glasses, this method's mean error, and its root-mean-square error in a change, were: density 3% low and 4% (32 cases, and 1 with no value); Young's modulus 14% low and 20% (32 cases); index 7% high and 11% (18 cases); dielectric constant κ 4% high and 24% (8 cases, and 2 with no value); Tauc gap 22% low and 29% (27 cases). Over amorphous materials of all sorts, they were 1% high and 2% for 50 bond lengths, and 1% high and 13% for 53 coordination numbers. Between like materials the Tauc gap did no better than predicting no change. There were too few cases to judge dielectric constant κ. No formation energy or thermal conductivity was compared.", "properties": {"density": {"bar": "met", "least_change_taken_as_resolved": "10%"}, "Young's modulus": {"bar": "missed, with an error in a change of 20%, against a bar of 13% and 44% for predicting no change", "least_change_taken_as_resolved": "22%"}, "refractive index": {"bar": "missed, with an error in a change of 11%, against a bar of 3.5% and 22% for predicting no change", "least_change_taken_as_resolved": "13%"}, "mean bond length": {"bar": "missed, with an error in a change of 2.7% among films, against a bar of 2% and 22% for predicting no change", "least_change_taken_as_resolved": "4%"}, "mean coordination number": {"bar": "missed, with an error in a change of 13% (15% among films), against a bar of 10% and 69% for predicting no change", "least_change_taken_as_resolved": "17%"}}, "failed": {"Tauc gap, between like materials": "an error in a change of 29%, against a bar of 9% and 24% for predicting no change"}}, "atoms_in_the_cell": {"Ge": 41, "Se": 59}, "density_g_per_cm3": 4.5, "youngs_modulus_gpa": 22.442, "mean_coordination": 2.78, "mean_bond_length_angstrom": 2.425, "formation_energy_ev_per_atom": -0.172, "static_dielectric_constant": 13.344, "refractive_index": 2.821, "tauc_gap_ev": 1.389, "bulk_modulus_gpa": 17.984, "shear_modulus_gpa": 8.685, "electronic_dielectric_constant": 7.631, "hse06_gap_between_levels_at_gamma_ev": 1.592, "failures": [], "structure_from_the_learned_potential": {"cubic_cell_side_angstrom": 14.053, "positions_angstrom": {"Ge": [[5.39, 11.85, 3.507], [7.346, 10.341, 6.268], [0.348, 0.569, 7.44], [4.612, 3.337, 6.628], [13.4, 7.899, 10.019], [6.472, 11.91, 9.698], [8.002, 6.68, 6.514], [5.026, 6.365, 7.912], [11.572, 12.65, 11.355], [4.054, 8.324, 2.173], [3.357, 2.752, 0.682], [10.907, 8.005, 2.398], [5.183, 11.359, 13.908], [0.618, 10.247, 12.187], [7.006, 8.669, 9.703], [13.698, 4.449, 12.01], [1.238, 4.791, 8.709], [7.147, 7.945, 13.244], [13.994, 8.219, 4.9], [2.81, 8.922, 11.737], [5.837, 0.925, 13.305], [11.332, 6.016, 5.06], [13.092, 10.308, 1.864], [4.007, 8.985, 5.605], [4.058, 6.188, 13.738], [2.125, 10.458, 2.757], [6.566, 0.381, 6.397], [11.795, 4.796, 10.224], [1.845, 1.972, 5.154], [11.617, 11.628, 6.082], [13.592, 11.231, 8.857], [9.869, 2.876, 4.566], [9.791, 6.337, 12.659], [10.244, 0.88, 8.576], [0.146, 1.716, 2.017], [6.829, 1.381, 3.029], [13.383, 1.722, 9.417], [7.302, 0.977, 10.067], [11.853, 0.852, 0.415], [11.914, 4.446, 1.175], [8.595, 13.476, 5.05]], "Se": [[6.498, 9.559, 0.832], [11.296, 11.034, 8.545], [4.996, 6.025, 1.818], [5.422, 7.06, 11.955], [5.19, 14.034, 9.825], [2.585, 7.475, 4.513], [8.684, 14.049, 2.684], [10.706, 14.05, 6.039], [12.538, 9.173, 11.808], [8.964, 11.105, 4.743], [6.243, 8.781, 4.79], [0.975, 6.309, 10.848], [10.38, 4.943, 3.004], [3.407, 4.21, 12.737], [3.768, 12.246, 1.613], [4.03, 11.102, 11.915], [3.335, 11.224, 4.962], [8.216, 6.199, 0.384], [12.002, 6.372, 13.699], [8.626, 9.341, 7.975], [0.093, 1.041, 13.807], [5.672, 5.554, 5.791], [0.207, 12.316, 6.83], [0.298, 12.339, 10.837], [8.737, 13.121, 9.968], [7.176, 6.198, 8.959], [0.734, 9.202, 8.594], [5.909, 11.996, 7.167], [9.831, 4.743, 6.438], [0.092, 4.124, 1.964], [4.198, 8.609, 8.008], [8.238, 2.369, 8.411], [8.904, 8.532, 11.708], [2.698, 0.9, 7.126], [2.479, 7.953, 0.082], [7.373, 3.074, 4.544], [13.573, 7.984, 2.365], [0.032, 11.551, 3.587], [3.523, 0.841, 13.089], [9.522, 4.656, 11.021], [11.885, 1.053, 11.117], [11.63, 6.852, 8.937], [2.045, 0.8, 3.087], [3.807, 4.571, 8.897], [13.605, 5.759, 5.375], [7.287, 2.279, 12.02], [10.723, 8.264, 4.949], [6.091, 2.542, 1.091], [1.174, 2.861, 10.39], [6.957, 12.911, 13.592], [5.1, 0.242, 4.263], [0.438, 11.355, 0.24], [11.995, 3.296, 8.303], [13.583, 1.906, 5.657], [10.691, 2.882, 13.968], [10.798, 10.394, 1.668], [10.664, 13.104, 13.646], [12.145, 0.835, 2.774], [2.875, 4.044, 5.03]]}}, "structure_relaxed_by_dft": {"cubic_cell_side_angstrom": 14.125, "positions_angstrom": {"Ge": [[5.366, 11.928, 3.514], [7.336, 10.388, 6.303], [0.357, 0.522, 7.483], [4.629, 3.495, 6.771], [13.381, 7.826, 10.124], [6.552, 12.029, 9.535], [7.938, 6.673, 6.673], [5.042, 6.534, 7.986], [11.835, 12.596, 11.478], [4.146, 8.376, 2.112], [3.361, 2.775, 0.66], [11.084, 7.915, 2.216], [5.118, 11.437, 14.023], [0.699, 10.128, 12.167], [6.643, 9.416, 9.951], [13.6, 4.405, 12.181], [1.132, 4.852, 8.812], [7.293, 8.35, 13.221], [14.036, 8.353, 4.929], [2.948, 8.83, 11.777], [5.856, 0.902, 13.391], [11.295, 6.092, 5.007], [13.228, 10.295, 1.765], [3.946, 9.065, 5.599], [4.326, 6.202, 13.815], [2.151, 10.463, 2.758], [6.652, 0.484, 6.377], [11.711, 4.683, 10.399], [1.907, 1.942, 5.198], [11.679, 11.701, 6.136], [13.663, 11.182, 8.872], [9.918, 2.93, 4.6], [10.232, 6.856, 12.399], [10.33, 0.812, 8.637], [0.116, 1.528, 2.136], [6.839, 1.39, 3.041], [13.528, 1.667, 9.49], [7.376, 0.931, 10.146], [11.883, 0.748, 0.482], [12.051, 4.325, 1.235], [8.627, 13.541, 5.078]], "Se": [[6.304, 9.618, 0.925], [11.341, 11.161, 8.63], [5.094, 6.075, 1.89], [5.673, 7.082, 12.038], [5.243, 14.064, 9.935], [2.464, 7.567, 4.57], [8.675, 14.085, 2.696], [10.739, 0.004, 6.125], [12.611, 9.195, 11.894], [8.975, 11.172, 4.782], [6.2, 8.884, 4.765], [0.862, 6.26, 11.036], [10.404, 4.95, 2.937], [3.73, 4.192, 12.802], [3.711, 12.354, 1.622], [4.084, 11.058, 11.978], [3.303, 11.316, 4.954], [8.684, 6.892, 0.272], [12.362, 6.149, 13.829], [8.44, 9.505, 8.159], [0.07, 0.885, 13.986], [5.585, 5.708, 5.812], [0.165, 12.321, 6.843], [0.504, 12.242, 10.78], [8.746, 13.085, 10.027], [7.132, 6.17, 9.011], [0.606, 9.075, 8.593], [5.931, 12.158, 7.092], [9.848, 4.784, 6.437], [0.076, 3.919, 2.21], [4.137, 8.782, 7.981], [8.32, 2.289, 8.455], [8.42, 9.728, 11.695], [2.72, 0.78, 7.135], [2.624, 7.902, 0.018], [7.396, 3.068, 4.589], [13.774, 8.027, 2.379], [0.048, 11.603, 3.484], [3.547, 0.844, 13.123], [9.529, 4.71, 11.308], [12.116, 0.902, 11.226], [11.649, 6.715, 9.041], [2.074, 0.712, 3.156], [3.722, 4.799, 8.981], [13.566, 5.876, 5.395], [7.382, 2.208, 12.116], [10.642, 8.308, 4.746], [6.09, 2.549, 1.101], [1.287, 2.811, 10.312], [6.93, 12.939, 13.715], [5.123, 0.263, 4.289], [0.54, 11.284, 0.139], [11.967, 3.166, 8.446], [13.718, 1.967, 5.74], [10.817, 2.797, 14.045], [10.931, 10.279, 1.449], [10.706, 13.118, 13.667], [12.149, 0.682, 2.853], [2.949, 4.006, 5.032]]}}, "run_times": ["melt and quench on a learned NEP in LAMMPS, and an anneal on PET-MAD-S 1.6, 6 runs (100 atoms): 1,104 to 1,152 s each on 4 vCPUs (AMD EPYC).", "r²SCAN+rVV10 relaxation in VASP, 6 runs (100 atoms): 402 to 2,076 s each on 16 vCPUs (AMD EPYC, Intel Xeon).", "r²SCAN response to a field in VASP, 4 runs (100 atoms): 1,313 to 1,705 s each on 16 vCPUs (AMD EPYC).", "r²SCAN+rVV10 force constants in VASP, 4 runs (100 atoms): 468 to 787 s each on 16 vCPUs (AMD EPYC).", "r²SCAN+rVV10 elastic constants in VASP, 6 runs (100 atoms): 638 to 1,880 s each on 16 vCPUs (AMD EPYC, Intel Xeon).", "HSE06 levels in VASP, 4 runs (100 atoms): 142 to 211 s each on 16 vCPUs (AMD EPYC).", "r²SCAN optical spectrum in VASP, 4 runs (100 atoms): 346 to 645 s each on 16 vCPUs (AMD EPYC, Intel Xeon)."]}